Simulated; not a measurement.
{"series": "Core levels of the products of the adsorption of aldehydes and ketones on hydroxylated anatase TiO₂(001), with 4.7 terminal OH per nm²", "what_changes": "the groups on the carbonyl", "about": "These values are gathered from the members' own records, and the series may have further members that aren't given here. A pair of members is compared in the methods that have both. The methods disagree on it if two put it in opposite orders, each by more than any stated margin, and it's otherwise too close to tell if one is within that margin. Signs are counted likewise. A percentage is null where the mean size is within the margin. Agreement between methods doesn't show that they're right.", "quantities": [{"quantity": "O 1s binding energy from the clean face's vacuum level, in eV", "methods_and_checks": ["Plane-wave PAW DFT in VASP 6.6.1, as the difference of total energies with and without a core hole, corrected on a surface for the hole's periodic images. Each functional takes the same structure, which r²SCAN+rVV10 in our DFT code relaxed, mostly from a learned potential's proposal. Each element's binding energies are tied to one measured line, so the functionals' agreement on their size shows little, and it's their changes between members that test them. The runs have a frozen core, and on our test molecules r²SCAN's 2p shifts of Al, Si, P and S were on average 6 to 7% larger than all-electron PySCF's, by up to 0.6 eV, and some metals' were off by as large a share or more. A small shift whose initial- and final-state parts nearly cancel can be off by a larger one. A member with unlike atoms of an element gives the sort that its note names. Unless the quantity names an element, that atom can be of another element from one member to the next, as the one that binds comes first. Outside metals each face has its own zero, its vacuum level, so a change of binding energy between faces includes that of their potentials, and spectra wouldn't show it as it stands. Members can differ in their site and coverage, and their own records have the known errors."], "members": [{"member": "MeCHO", "note": "1s of O in C2H4O, bonded to C, and to Ti of the surface", "r²SCAN": 536.51, "HSE06": 536.53, "PBEsol": 536.58}, {"member": "acetone", "note": "1s of O in C3H6O, bonded to C, and to Ti of the surface", "r²SCAN": 536.77, "HSE06": 536.79, "PBEsol": 536.86}, {"member": "butanal", "note": "1s of O in C4H8O, bonded to C, and to Ti of the surface", "r²SCAN": 536.83, "HSE06": 536.85, "PBEsol": 536.91}], "agreement": {"margin": 0.1, "all methods": {"on_each_member's_sign": {"agree": 3, "disagree": 0}, "on_each_pair's_order": {"agree": 2, "disagree": 0, "too_close_to_tell": 1}}, "HSE06 against r²SCAN": {"on_each_member's_sign": {"agree": 3, "disagree": 0}, "on_each_pair's_order": {"agree": 2, "disagree": 0, "too_close_to_tell": 1}, "mean_difference": 0.02, "mean_absolute_difference_as_percent_of_the_mean_size": 0.0, "mean_absolute_difference_in_changes_between_members_as_percent_of_their_mean_size": 0.0}, "PBEsol against r²SCAN": {"on_each_member's_sign": {"agree": 3, "disagree": 0}, "on_each_pair's_order": {"agree": 2, "disagree": 0, "too_close_to_tell": 1}, "mean_difference": 0.08, "mean_absolute_difference_as_percent_of_the_mean_size": 0.0, "mean_absolute_difference_in_changes_between_members_as_percent_of_their_mean_size": 6.2}}}, {"quantity": "shift of the named atom's line from the free molecule's, in eV", "methods_and_checks": ["Plane-wave PAW DFT in VASP 6.6.1, as the difference of total energies with and without a core hole, corrected on a surface for the hole's periodic images. Each functional takes the same structure, which r²SCAN+rVV10 in our DFT code relaxed, mostly from a learned potential's proposal. Each element's binding energies are tied to one measured line, so the functionals' agreement on their size shows little, and it's their changes between members that test them. The runs have a frozen core, and on our test molecules r²SCAN's 2p shifts of Al, Si, P and S were on average 6 to 7% larger than all-electron PySCF's, by up to 0.6 eV, and some metals' were off by as large a share or more. A small shift whose initial- and final-state parts nearly cancel can be off by a larger one. A member with unlike atoms of an element gives the sort that its note names. Unless the quantity names an element, that atom can be of another element from one member to the next, as the one that binds comes first. Outside metals each face has its own zero, its vacuum level, so a change of binding energy between faces includes that of their potentials, and spectra wouldn't show it as it stands. Members can differ in their site and coverage, and their own records have the known errors."], "members": [{"member": "MeCHO", "note": "1s of O in C2H4O, bonded to C, and to Ti of the surface; counted from free MeCHO's O bonded to C", "r²SCAN": -1.94, "HSE06": -1.93, "PBEsol": -1.98}, {"member": "acetone", "note": "1s of O in C3H6O, bonded to C, and to Ti of the surface; counted from free acetone's O bonded to C", "r²SCAN": -1.01, "HSE06": -1.0, "PBEsol": -1.03}, {"member": "butanal", "note": "1s of O in C4H8O, bonded to C, and to Ti of the surface; counted from free butanal's O bonded to C", "r²SCAN": -1.37, "HSE06": -1.35, "PBEsol": -1.38}], "agreement": {"margin": 0.1, "all methods": {"on_each_member's_sign": {"agree": 3, "disagree": 0}, "on_each_pair's_order": {"agree": 3, "disagree": 0}}, "HSE06 against r²SCAN": {"on_each_member's_sign": {"agree": 3, "disagree": 0}, "on_each_pair's_order": {"agree": 3, "disagree": 0}, "mean_difference": 0.0133, "mean_absolute_difference_as_percent_of_the_mean_size": 0.9, "mean_absolute_difference_in_changes_between_members_as_percent_of_their_mean_size": 1.1}, "PBEsol against r²SCAN": {"on_each_member's_sign": {"agree": 3, "disagree": 0}, "on_each_pair's_order": {"agree": 3, "disagree": 0}, "mean_difference": -0.0233, "mean_absolute_difference_as_percent_of_the_mean_size": 1.6, "mean_absolute_difference_in_changes_between_members_as_percent_of_their_mean_size": 3.2}}}, {"quantity": "C 1s binding energy from the clean face's vacuum level, in eV", "methods_and_checks": ["Plane-wave PAW DFT in VASP 6.6.1, as the difference of total energies with and without a core hole, corrected on a surface for the hole's periodic images. Each functional takes the same structure, which r²SCAN+rVV10 in our DFT code relaxed, mostly from a learned potential's proposal. Each element's binding energies are tied to one measured line, so the functionals' agreement on their size shows little, and it's their changes between members that test them. The runs have a frozen core, and on our test molecules r²SCAN's 2p shifts of Al, Si, P and S were on average 6 to 7% larger than all-electron PySCF's, by up to 0.6 eV, and some metals' were off by as large a share or more. A small shift whose initial- and final-state parts nearly cancel can be off by a larger one. A member with unlike atoms of an element gives the sort that its note names. Unless the quantity names an element, that atom can be of another element from one member to the next, as the one that binds comes first. Outside metals each face has its own zero, its vacuum level, so a change of binding energy between faces includes that of their potentials, and spectra wouldn't show it as it stands. Members can differ in their site and coverage, and their own records have the known errors."], "members": [{"member": "MeCHO", "note": "1s of C in C2H4O, bonded to H, O and C, and to O of the surface", "r²SCAN": 293.14, "HSE06": 293.25, "PBEsol": 293.07}, {"member": "acetone", "note": "1s of C in C3H6O, bonded to O and 2 C, and to O of the surface", "r²SCAN": 293.48, "HSE06": 293.61, "PBEsol": 293.47}, {"member": "butanal", "note": "1s of C in C4H8O, bonded to H, O and C, and to O of the surface", "r²SCAN": 293.26, "HSE06": 293.37, "PBEsol": 293.2}], "agreement": {"margin": 0.1, "all methods": {"on_each_member's_sign": {"agree": 3, "disagree": 0}, "on_each_pair's_order": {"agree": 3, "disagree": 0}}, "HSE06 against r²SCAN": {"on_each_member's_sign": {"agree": 3, "disagree": 0}, "on_each_pair's_order": {"agree": 3, "disagree": 0}, "mean_difference": 0.117, "mean_absolute_difference_as_percent_of_the_mean_size": 0.0, "mean_absolute_difference_in_changes_between_members_as_percent_of_their_mean_size": 5.9}, "PBEsol against r²SCAN": {"on_each_member's_sign": {"agree": 3, "disagree": 0}, "on_each_pair's_order": {"agree": 3, "disagree": 0}, "mean_difference": -0.0467, "mean_absolute_difference_as_percent_of_the_mean_size": 0.0, "mean_absolute_difference_in_changes_between_members_as_percent_of_their_mean_size": 17.6}}}, {"quantity": "shift from the substrate's own line, of a surface atom that the species has changed, in eV", "methods_and_checks": ["Plane-wave PAW DFT in VASP 6.6.1, as the difference of total energies with and without a core hole, corrected on a surface for the hole's periodic images. Each functional takes the same structure, which r²SCAN+rVV10 in our DFT code relaxed, mostly from a learned potential's proposal. Each element's binding energies are tied to one measured line, so the functionals' agreement on their size shows little, and it's their changes between members that test them. The runs have a frozen core, and on our test molecules r²SCAN's 2p shifts of Al, Si, P and S were on average 6 to 7% larger than all-electron PySCF's, by up to 0.6 eV, and some metals' were off by as large a share or more. A small shift whose initial- and final-state parts nearly cancel can be off by a larger one. A member with unlike atoms of an element gives the sort that its note names. Unless the quantity names an element, that atom can be of another element from one member to the next, as the one that binds comes first. Outside metals each face has its own zero, its vacuum level, so a change of binding energy between faces includes that of their potentials, and spectra wouldn't show it as it stands. Members can differ in their site and coverage, and their own records have the known errors."], "members": [{"member": "MeCHO", "note": "2p3/2 of surface Ti bonded to 4 O, and to O of the species", "r²SCAN": -0.4, "HSE06": -0.5, "PBEsol": -0.35}, {"member": "acetone", "note": "2p3/2 of surface Ti bonded to 4 O, and to O of the species", "r²SCAN": -0.37, "HSE06": -0.47, "PBEsol": -0.32}, {"member": "butanal", "note": "2p3/2 of surface Ti bonded to 4 O, and to O of the species", "r²SCAN": -0.36, "HSE06": -0.46, "PBEsol": -0.31}], "agreement": {"margin": 0.1, "all methods": {"on_each_member's_sign": {"agree": 3, "disagree": 0}, "on_each_pair's_order": {"agree": 0, "disagree": 0, "too_close_to_tell": 3}}, "HSE06 against r²SCAN": {"on_each_member's_sign": {"agree": 3, "disagree": 0}, "on_each_pair's_order": {"agree": 0, "disagree": 0, "too_close_to_tell": 3}, "mean_difference": -0.1, "mean_absolute_difference_as_percent_of_the_mean_size": 26.5, "mean_absolute_difference_in_changes_between_members_as_percent_of_their_mean_size": null}, "PBEsol against r²SCAN": {"on_each_member's_sign": {"agree": 3, "disagree": 0}, "on_each_pair's_order": {"agree": 0, "disagree": 0, "too_close_to_tell": 3}, "mean_difference": 0.05, "mean_absolute_difference_as_percent_of_the_mean_size": 13.3, "mean_absolute_difference_in_changes_between_members_as_percent_of_their_mean_size": null}}}]}